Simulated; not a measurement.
{"formula": "Ti4ZnN2", "space_group": "Cmcm", "property": "optical response and colour of a metal", "method": {"name": "r²SCAN", "program": "dft", "known_error": "In our tests on 21 metals, its reflectance near 633 nm missed the measured one by 4 percentage points in the median, but by 19 to 28 in copper, TiN and AuAl₂, and in an earlier test by 38 in VN."}, "notes": ["The spectrum is that of independent particles, without local fields or spin–orbit coupling. The free electrons' damping isn't calculated, but taken as 0.1 eV. The transitions between bands are smeared by 0.1 eV, and their lifetimes, which would smooth peaks and dips, are left out.", "A reflectance is a flat surface's at normal incidence, and the colour is that of its mirror reflection in daylight. They and ε are means over polarisations. The film is free-standing and has that mean ε, and the sunlight is AM1.5G. The sphere is far smaller than the wavelength, and a value for a range is a mean over photon energy.", "The lowest plasmon is taken as the first energy at which ε₁ rises through zero with an ε₂ under 2, or under 5 if that zero is sharp. The strongest peak of energy loss can lie far higher. Over 8 eV ε₁ often grazes zero, so the plasmon can be many eV wide, and another zero could have counted. Its energy hasn't been tested against measurement."], "structure": {"cell": {"a": 3.081, "b": 10.35, "c": 10.769}, "sites": [["Ti", "4a", 0, 0, 0], ["Ti", "4c", 0, 0.4157, 0.25], ["Ti", "8f", 0, 0.2579, 0.6036], ["Zn", "4c", 0, 0.1111, 0.25], ["N", "8f", 0, 0.3663, 0.0603]], "relaxed_in": "r²SCAN", "starting_structure": "a calculated one from the Alexandria database"}, "values": {"unscreened_plasma_energy_of_free_electrons_eV": 3.05, "least_unscreened_plasma_energy_over_polarisations_eV": 1.99, "polarisation_of_plasmon_and_onset": "along a", "lowest_plasmon_eV": 15.55, "interband_onset_eV": null, "reflectance_percent": {"450 nm": 46, "550 nm": 53, "633 nm": 53, "650 nm": 53}, "permittivity_at_633_nm": {"ε1": 2.2, "ε2": 21}, "interband_ε2": {"0.5 eV": 50, "0.75 eV": 40, "1 eV": 33, "1.25 eV": 28, "1.5 eV": 22, "2 eV": 21, "3 eV": 14, "5 eV": 7.6}, "colour_CIELAB": {"L*": 77, "a*": 0, "b*": 5, "C*": 5}, "sunlight_absorbed_by_an_opaque_piece_percent": 45, "daylight_through_a_10_nm_film_percent": 24, "width_of_hyperbolic_range_eV": 0.0, "absorption_of_a_small_sphere_in_water_um2_per_um3": {"400 to 700 nm": 15, "700 to 1350 nm": 5.3}, "mean_interband_ε2_from_800_to_2500_nm": 34}, "ground_state": {"method": "r²SCAN", "program": "dft", "energy_above_hull_meV_per_atom": 16, "magnetic_order": "none"}, "notes_on_the_results": {"notes": ["The free electrons' plasma energy is 3.05 eV (4.0 along a, 2.0 along b and 2.8 along c). The plasmon is given for light polarised along a, where the crystal conducts best. That polarisation's ε₁ first rises through zero at 0.74 eV, but with an ε₂ of 47 that is too damped to count as a plasmon. The lowest zero that is sharp, or has little loss, is the plasmon at 15.55 eV.", "For light polarised along a, the ε₂ of the transitions between bands is already over 1 at 0.3 eV, the lowest energy that is looked at, so no onset is given. A clear window, in which it stays under 1 just above the plasmon, is looked for only where the plasmon lies under 5 eV.", "At 633 nm, by axis, ε is −0.24 + 21i along a, 2.6 + 21i along b and 4.3 + 21i along c. Depending on the polarisation, it reflects 55% along a, 52% along b and 52% along c, a contrast of 3 points.", "The absorption of a small sphere of it in water has no strong, clear peak between 0.5 and 5 eV, but rises to 55 μm² per μm³ by 5 eV. The sphere's plasmon needs ε₁ near −3.5 and a small ε₂.", "From 5.39 eV to 6.89 eV, ε₁ is negative for one polarisation and positive for another, and that is the widest of several such stretches. But to count as hyperbolic it has to be larger in size than ε₂ in both, and no such range is 0.05 eV wide. Within that stretch it comes nearest at 5.68 eV, where ε is 1.8 + 6.5i along a, 1.9 + 7.6i along b and −1.9 + 6.5i along c."]}, "run_times": {"this_property": ["r²SCAN single point with independent-particle optics (14 atoms, 384 k-points, 96 empty bands): 39 min on 4 vCPUs (AMD EPYC)."]}}